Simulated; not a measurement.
{"formula": "Mn2RhPd9", "space_group": "P4/mmm", "property": "magnetic moments under pressure", "method": {"name": "r²SCAN, from cells of slightly less and more volume with the shape and atoms relaxed, at 0 K", "program": "dft", "known_error": "In our tests of r²SCAN on three strongly magnetic metals, the net moment's fall with pressure was within 12% of the measured one in two of them, but three times too small in YFe₂, and in 29 crystals whose d ln m/d ln V was 1 or more, another meta-GGA found no magnetic order in half, and typically differed by a factor of two in the rest."}, "notes": ["The remaining notes are on the crystal's structure and ground state.", "r²SCAN can give a metal moments that are too large, or that the real one lacks, and can choose the wrong order."], "caution": "The crystal's structure or ground state is in some doubt; see the notes after the results.", "values": {"log_moment_slope_with_log_volume": 0.52, "hydrostatic_bulk_modulus_GPa": 173}, "structure": {"cell": {"a": 3.889, "c": 11.761}, "sites": [["Mn", "2g", 0, 0, 0.3354], ["Rh", "1a", 0, 0, 0], ["Pd", "1c", 0.5, 0.5, 0], ["Pd", "2e", 0, 0.5, 0.5], ["Pd", "2h", 0.5, 0.5, 0.3329], ["Pd", "4i", 0, 0.5, 0.1662]], "relaxed_in": "r²SCAN", "starting_structure": "a calculated one from the Alexandria database"}, "ground_state": {"method": "r²SCAN", "program": "dft", "energy_above_hull_meV_per_atom": 38, "magnetic_order": "ferromagnetic"}, "notes_on_the_results": {"notes": ["With 2% less and more volume (steps of 0.02 in ln V), and the shape and atoms relaxed, in the same magnetic order, the pressure changes by +3.64 and −3.27 GPa, which is a bulk modulus of 173 GPa. Each 1% of volume changes a by 0.33% and c by 0.34%.", "The integral of the spin density's size, which is 1.11 μB per atom, changes by −1.07% when squeezed and by +1.03% when stretched, so d ln m/d ln V is 0.52. The net moment changes by −0.135 and +0.129 μB per formula unit.", "The remaining notes are on the crystal's structure and ground state.", "The ground state leaves out spin–orbit coupling, which is strong on Rh, and can change or remove the moments, and with them the order and any gap."]}, "run_times": {"this_property": ["r²SCAN relaxation in a fixed cell, 7 runs (12 atoms, 486 k-points, spin-polarised): from 17 s (2 steps) to 51 s (3 steps) on 16 vCPUs (Intel Xeon), summing to 3.5 min."]}}